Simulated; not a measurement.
{"formula": "NdFe4P12", "space_group": "Im-3", "property": "plasma frequency and Fermi velocity", "method": {"name": "r²SCAN", "program": "Our DFT code and BoltzTraP2 26.3.1", "known_error": "In our tests on 28 metals, its plasma frequencies missed the measured ones by 13% in the median and were mostly too high, most of all in the magnets Fe and FeSn, at 1.7 and 2.6 times the measured."}, "notes": ["BoltzTraP2 interpolated the bands from 57 irreducible k-points. The sums over the Fermi surface are at 300 K, without spin–orbit coupling. The plasma frequency is Drude's, unscreened. All electrons are taken to have one mean free path λ, which isn't calculated. Correlations that make electrons heavier are left out.", "The remaining notes are on the crystal's structure and ground state.", "Nd is calculated as trivalent, with its 4f electrons held in the core, so their moment and levels are left out. Its PAW file is pslibrary's, regenerated with an added f projector that was set by agreement with VASP.", "r²SCAN puts the magnetic metals Cr, Fe and Co too low in energy beside many of their compounds, so one that has been made can seem unstable, most of all where that element is among its competing phases."], "values": {"plasma_frequency_eV": 1.59, "rms_fermi_velocity_1e5_m_per_s": 1.72, "resistivity_times_mean_free_path_1e-16_ohm_m2": 38.9}, "structure": {"cell": {"a": 7.788}, "sites": [["Nd", "2a", 0, 0, 0], ["Fe", "8c", 0.25, 0.25, 0.25], ["P", "24g", 0, 0.1508, 0.3533]], "relaxed_in": "r²SCAN", "starting_structure": "a measured one from the Crystallography Open Database"}, "ground_state": {"method": "r²SCAN", "program": "our DFT code", "energy_above_hull_meV_per_atom": 15, "magnetic_order_without_4f_moments": "none"}, "notes_on_the_results": {"notes": ["On their own k-mesh, these sums have 0.45 states per eV and atom at the Fermi level."]}, "run_times": {"this_property": ["Our DFT code, r²SCAN single point with band energies (17 atoms, 6×6×6 k-mesh, bands at 24 k-points): 15 s on 4 vCPUs (AMD EPYC).", "Our DFT code, r²SCAN single point with band energies, 2 runs (17 atoms, 6×6×6 k-mesh): 8 s (bands at 57 k-points) and 22 s (bands at 320 k-points) on 16 vCPUs (AMD EPYC).", "BoltzTraP2, band interpolation and Boltzmann transport, 2 runs (17 atoms): 5 s (7 bands, 24 irreducible k-points) and 5 s (9 bands, 57 irreducible k-points) on 4 vCPUs (Intel Xeon).", "Together these used 9.7 vCPU-minutes."]}}